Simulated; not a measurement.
{"formula": "V3F10", "space_group": "Pmma", "property": "Bader charges", "method": {"name": "r²SCAN+U (U = 1 eV on V), with Bader's analysis of the density", "program": "our DFT code", "known_error": "In our tests on over 100 crystals, our DFT code's and VASP's mean charges of an element differed by 0.01 e in the median, and by about 0.3 e at most, in perchlorates, where our DFT code's match a calculation with all the electrons."}, "notes": ["Sites are numbered by element in the order of the structure's list, and are given only where an element's atoms differ by 0.05 e or more.", "A Bader charge is not an oxidation state: in a salt it's usually smaller, and in an alloy it also counts how the atoms share the space.", "Our own script averages the atoms' charges, and gives any maximum of the density on a bond between two like atoms of a non-metal or metalloid to those atoms.", "Electrons between the atoms, as in an electride, count as an atom's unless the density has a maximum there.", "The remaining notes are on the crystal's structure and ground state.", "r²SCAN+U can choose the wrong magnetic order, or give one to a crystal that really has none."], "caution": "The crystal's structure or ground state is in some doubt; see the notes after the results.", "values": {"mean_charges_e": {"V": 2.27, "F": -0.68}, "charges_of_unlike_sites_e": {"F1": -0.7, "F2": -0.7, "F3": -0.65, "F4": -0.71, "F5": -0.68}, "mean_basin_volumes_Å3": {"V": 7.2, "F": 13.2}}, "structure": {"cell": {"a": 7.481, "b": 7.089, "c": 6.324}, "sites": [["V", "2a", 0, 0, 0], ["V", "4h", 0, 0.2736, 0.5], ["F", "2c", 0, 0, 0.5], ["F", "2e", 0.25, 0, 0.0798], ["F", "4j", 0.0504, 0.5, 0.6656], ["F", "4k", 0.25, 0.2709, 0.4226], ["F", "8l", 0.0508, 0.1904, 0.8016]], "relaxed_in": "r²SCAN+U (U = 1 eV on V)", "starting_structure": "a calculated one from the Materials Project"}, "ground_state": {"method": "r²SCAN+U", "program": "our DFT code", "energy_above_hull_meV_per_atom": 55, "magnetic_order": "ferromagnetic", "kind_of_order_is_decided_in_this_method": false}, "notes_on_the_results": {"notes": ["The basins leave out 9% of the cell, where the density is under 0.001 electrons per bohr³.", "The remaining notes are on the crystal's structure and ground state.", "The crystal's relaxation began in space group P222_1 with 26 atoms in the primitive cell, and ended within 0.03 Å of the higher symmetry of space group Pmma.", "The magnetic order is undecided, since the lowest states are too close to rank with confidence.", "The ground state's Fermi level lies about 0.4 eV below a gap of about 0.6 eV, with 2 holes between them for every 26 atoms.", "The crystal comes out as a metal with its U, which suits insulators: a U favours moments, and an order of charges or orbitals that would open a gap can be missed."]}, "run_times": {"this_property": ["Our DFT code, r²SCAN+U single point with Bader charges (26 atoms, 256 k-points, spin-polarised): 1.8 min on 16 vCPUs (AMD EPYC)."]}}